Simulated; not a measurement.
{"formula": "FeNi9Al2", "space_group": "P4/mmm", "property": "relaxed structure and formation energy", "method": {"name": "r²SCAN", "program": "dft", "known_error": "On magnetic metals in our tests, it missed measured formation enthalpies by 0.08 eV per atom and volumes by 2% on average. Its competing phases and elements may have used any of our builds. Put on one zero, their energies agreed within 0.13 meV per atom in nine of ten, but about one magnetic run in fifty ended in another state."}, "notes": ["A learned potential took the relaxation's first steps, and DFT finished it. No distortion of lower symmetry was looked for, except any that an order of spins or orbitals brings, so the crystal may be unstable against one.", "The hull is built from a list of measured and predicted phases of these elements, in the same method. Most of those were relaxed by a learned potential and then loosely by DFT, which in a few left the potential's cell as it was.", "In our tests the cohesive energies of 22 transition metals missed by 0.4 eV per atom on average, and a compound carries its elements' errors in proportion.", "The states at the Fermi level are averaged over about 0.1 eV.", "A label such as Ni1 counts that element's sites, in the structure's order.", "The formation energy is relative to ferromagnetic bcc Fe, ferromagnetic fcc Ni and fcc Al.", "Our list of phases has no other structure of this formula, so none was compared.", "r²SCAN puts the magnetic metals Cr, Fe and Co too low in energy beside many of their compounds, so one that has been made can seem unstable, most of all where that element is among its competing phases. In our tests, the formation energies of CoSb, Co₂P, Zr₂Co, HfCo₂, FeGe, FeSi and Cr₃Si lay about 0.1 to 0.2 eV per atom above measured ones, but those of Pt's alloys with Cr or Fe (CrPt₃, FePt, FePt₃ and Fe₃Pt) lay about as far below.", "r²SCAN can give a metal moments that are too large, or that the real one lacks, and can choose the wrong order."], "structure": {"cell": {"a": 3.526, "c": 10.548}, "sites": [["Fe", "1a", 0, 0, 0], ["Ni", "1c", 0.5, 0.5, 0], ["Ni", "2e", 0, 0.5, 0.5], ["Ni", "2h", 0.5, 0.5, 0.3331], ["Ni", "4i", 0, 0.5, 0.1642], ["Al", "2g", 0, 0, 0.3335]], "relaxed_in": "r²SCAN", "before_relaxation": {"source": "a guess, made by putting other elements into a known structure and scaling its cell", "space_group": "P4/mmm", "cell": {"a": 3.545, "c": 10.605}, "sites": [["Fe", "1a", 0, 0, 0], ["Ni", "1c", 0.5, 0.5, 0], ["Ni", "2e", 0, 0.5, 0.5], ["Ni", "2h", 0.5, 0.5, 0.3302], ["Ni", "4i", 0, 0.5, 0.1592], ["Al", "2g", 0, 0, 0.3328]]}}, "values": {"formation_energy_eV_per_atom": -0.327, "energy_above_hull_meV_per_atom": 0, "cohesive_energy_eV_per_atom": 4.8, "band_gap_eV": 0.0, "states_at_fermi_level_per_eV_per_atom": 0.45, "unenhanced_sommerfeld_coefficient_mJ_per_K2_per_mol_of_atoms": 1.07, "density_g_per_cm3": 8.08, "volume_Å3_per_atom": 10.93, "magnetic_order": "ferromagnetic", "kind_of_order_is_decided_in_this_method": true, "net_moment_μB_per_formula_unit": 7.17, "dimensions_of_bonding": 3, "is_polar": false, "nearest_neighbours_Å": {"Fe–Ni": 2.47, "Ni–Ni": 2.47, "Ni–Al": 2.49}, "neighbours": {"Fe": "12 Ni (8 at 2.47 and 4 at 2.49 Å) [cuboctahedron]", "Ni1": "8 Ni at 2.47 Å and 4 Fe at 2.49 Å [cuboctahedron]", "Ni2": "4 Al at 2.49 Å and 8 Ni at 2.49 Å [cuboctahedron]", "Ni3": "8 Ni (4 at 2.49 and 4 at 2.51 Å) and 4 Al at 2.49 Å [cuboctahedron]", "Ni4": "2 Fe at 2.47 Å, 8 Ni (2 at 2.47, 4 at 2.49 and 2 at 2.51 Å) and 2 Al at 2.51 Å [cuboctahedron]", "Al": "12 Ni (8 at 2.49 and 4 at 2.51 Å) [cuboctahedron]"}, "shortest_distances_of_other_pairs_Å": {"Al–Al": 3.51, "Fe–Al": 3.52, "Fe–Fe": 3.53}, "lowest_mixture_of_other_formulas": [{"formula": "Ni3Al", "space_group": "Pm-3m", "share_of_atoms": 0.5, "formation_energy_eV_per_atom": -0.424, "structure_is_from": "the Materials Project"}, {"formula": "Fe2Ni9Al", "space_group": "P4/mmm", "share_of_atoms": 0.5, "formation_energy_eV_per_atom": -0.229, "structure_is_from": "Alexandria"}], "energy_above_that_mixture_meV_per_atom": -1}, "run_times": {"relaxation_and_ground_state": ["The learned potential PET-OMat, first guess at the structure, which DFT may not use (12 atoms): 8 s on 4 vCPUs (Intel Xeon).", "r²SCAN single point, 5 runs (12 atoms): from 8 s (256 k-points, light settings) to 20 s (392 k-points, spin-polarised, light settings) on 4 vCPUs (AMD EPYC), summing to 76 s.", "r²SCAN single point, 9 runs (spin-polarised): from 11 s (12 atoms, 726 k-points) to 97 s (48 atoms, 64 k-points, light settings) on 16 vCPUs, summing to 4.6 min.", "r²SCAN relaxation, 2 runs (spin-polarised): 25 s (12 atoms, 288 k-points, 6 steps) and 32 s (24 atoms, 144 k-points, 4 steps) on 16 vCPUs.", "r²SCAN single point with band energies (12 atoms, 726 k-points, bands at 164 k-points, spin-polarised): 24 s on 16 vCPUs (AMD EPYC).", "Together these used 1.7 vCPU-hours."]}}